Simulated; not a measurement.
{"formula": "Ag2ZrTi2S6", "space_group": "P-31m", "property": "electric field gradients and quadrupole couplings", "method": {"name": "r²SCAN", "program": "dft", "known_error": "In our tests on 74 crystals, none a known magnet or with a U, 83 quadrupole couplings lay typically 10% from the measured ones, but small ones can be far off, and in four salts with nearly degenerate d orbitals Fe's Mössbauer splittings were mostly 1.6 to 3 times too large."}, "notes": ["The gradients are for atoms at rest. Vzz is the tensor's principal value of largest size. A coupling is the size of eQVzz/h, for the isotope's tabulated quadrupole moment Q (Stone, IAEA, INDC(NDS)-0833, 2021).", "The gradients are those of the magnetic state, whose order, uneven filling of the orbitals or slight distortion can give a site a gradient or an asymmetry that the structure's symmetry forbids. Where it makes a site's atoms differ, the largest is given. An NQR line leaves out the hyperfine field of that order, which would split it.", "The remaining notes are on the crystal's structure and ground state.", "Without a U, r²SCAN can turn an insulating sulfide or selenide with moments into a metal, as r²SCAN did GaV₄S₈ in our tests, though most such metals had no gap in HSE06 either.", "r²SCAN can give a metal moments that are too large, or that the real one lacks, and can choose the wrong order."], "caution": "Some of these results are doubtful; see the notes after them.", "structure": {"cell": {"a": 6.201, "c": 6.463}, "sites": [["Ag", "2c", "1/3", "2/3", 0], ["Zr", "1b", 0, 0, 0.5], ["Ti", "2d", "1/3", "2/3", 0.5], ["S", "6k", 0.3394, 0, 0.2775]], "relaxed_in": "r²SCAN", "starting_structure": "a calculated one from the Alexandria database"}, "values": {"sites": {"Ag": {"Vzz_1e21_V_per_m2": -2.15, "asymmetry": 0.0}, "Zr": {"Vzz_1e21_V_per_m2": -1.71, "asymmetry": 0.0, "isotope": "91Zr", "quadrupole_coupling_size_MHz": 7.26, "highest_NQR_line_MHz": 2.18}, "Ti": {"Vzz_1e21_V_per_m2": -0.26, "asymmetry": 0.0, "Vzz_axis": "along c", "isotope": "49Ti", "quadrupole_coupling_size_MHz": 1.53, "highest_NQR_line_MHz": 0.327}, "S": {"Vzz_1e21_V_per_m2": -3.14, "asymmetry": 0.26, "isotope": "33S", "quadrupole_coupling_size_MHz": 5.26, "highest_NQR_line_MHz": 2.66}}}, "ground_state": {"method": "r²SCAN", "program": "dft", "energy_above_hull_meV_per_atom": 62, "magnetic_order": "antiferromagnetic"}, "notes_on_the_results": {"notes": ["At Ag, Zr and S, a coarser mesh of k-points may change the gradient by up to a quarter, or by 0.04 × 10²¹ V/m² where it is small."]}, "run_times": {"this_property": ["r²SCAN single point with electric field gradients, 2 runs (22 atoms, spin-polarised): 34 s (500 k-points) and 42 s (256 k-points) on 16 vCPUs (AMD EPYC)."]}}